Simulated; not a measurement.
{"formula": "Zn4Al", "space_group": "I4/m", "property": "Bader charges", "method": {"name": "r²SCAN, with Bader's analysis of the density", "program": "our DFT code", "known_error": "In our tests on over 100 crystals, our DFT code's and VASP's mean charges of an element differed by 0.01 e in the median, and by about 0.3 e at most, in perchlorates, where our DFT code's match a calculation with all the electrons."}, "notes": ["A Bader charge is not an oxidation state: in a salt it's usually smaller, and in an alloy it also counts how the atoms share the space.", "Our own script averages the atoms' charges, and gives any maximum of the density on a bond between two like atoms of a non-metal or metalloid to those atoms.", "Electrons between the atoms, as in an electride, count as an atom's unless the density has a maximum there."], "caution": "The crystal's structure or ground state is in some doubt; see the notes after the results.", "structure": {"cell": {"a": 6.157, "c": 3.895}, "sites": [["Zn", "8h", 0.199, 0.4009, 0], ["Al", "2a", 0, 0, 0]], "relaxed_in": "r²SCAN", "starting_structure": "a calculated one from the Alexandria database"}, "values": {"mean_charges_e": {"Zn": -0.18, "Al": 0.72}, "mean_basin_volumes_Å3": {"Zn": 15.3, "Al": 12.7}}, "ground_state": {"method": "r²SCAN", "program": "our DFT code", "energy_above_hull_meV_per_atom": 38, "magnetic_order": "none"}, "notes_on_the_results": {"notes": ["The remaining notes are on the crystal's structure and ground state.", "The crystal's relaxation began in space group C2/m with 5 atoms in the primitive cell, and ended within 0.03 Å of the higher symmetry of space group I4/m.", "Another structure of this formula, one from Alexandria in space group R-3m, lies 9 meV per atom below the crystal."]}, "run_times": {"this_property": ["Our DFT code, r²SCAN single point with Bader charges (5 atoms, 1,215 k-points): 32 s on 4 vCPUs (Intel Xeon)."]}}